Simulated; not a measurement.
{"formula": "AgMnF5", "space_group": "P-1", "property": "electric field gradients and quadrupole couplings", "method": {"name": "r²SCAN+U (U = 1.7 eV on Mn)", "program": "dft", "known_error": "In our tests on 74 crystals, none a known magnet or with a U, 83 quadrupole couplings lay typically 10% from the measured ones, but small ones can be far off, and in four salts with nearly degenerate d orbitals Fe's Mössbauer splittings were mostly 1.6 to 3 times too large."}, "notes": ["The gradients are for atoms at rest. Vzz is the tensor's principal value of largest size. A coupling is the size of eQVzz/h, for the isotope's tabulated quadrupole moment Q (Stone, IAEA, INDC(NDS)-0833, 2021). A site's number counts its element's sites in the structure's order.", "The gradients are those of the magnetic state, whose order, uneven filling of the orbitals or slight distortion can give a site a gradient or an asymmetry that the structure's symmetry forbids. Where it makes a site's atoms differ, the largest is given. An NQR line leaves out the hyperfine field of that order, which would split it.", "The remaining notes are on the crystal's structure and ground state.", "r²SCAN+U can choose the wrong magnetic order, or give one to a crystal that really has none."], "caution": "The crystal's structure or ground state is in some doubt; see the notes after the results.", "values": {"sites": {"Ag": {"Vzz_1e21_V_per_m2": -7.53, "asymmetry": 0.63}, "Mn1": {"Vzz_1e21_V_per_m2": -1.96, "asymmetry": 0.25, "Vzz_axis": "towards a neighbouring F", "isotope": "55Mn", "quadrupole_coupling_size_MHz": 15.6, "highest_NQR_line_MHz": 4.63}, "Mn2": {"Vzz_1e21_V_per_m2": 1.59, "asymmetry": 0.29, "Vzz_axis": "towards a neighbouring F", "isotope": "55Mn", "quadrupole_coupling_size_MHz": 12.7, "highest_NQR_line_MHz": 3.74}, "F1": {"Vzz_1e21_V_per_m2": 18.3, "asymmetry": 0.07}, "F2": {"Vzz_1e21_V_per_m2": 17.0, "asymmetry": 0.13}, "F3": {"Vzz_1e21_V_per_m2": 12.6, "asymmetry": 0.58}, "F4": {"Vzz_1e21_V_per_m2": 10.8, "asymmetry": 0.72}, "F5": {"Vzz_1e21_V_per_m2": 15.9, "asymmetry": 0.06}}}, "structure": {"cell": {"a": 5.319, "b": 5.44, "c": 7.556, "alpha": 97.35, "beta": 107.88, "gamma": 107.09}, "sites": [["Ag", "2i", 0.2445, 0.4941, 0.7475], ["Mn", "1a", 0, 0, 0], ["Mn", "1f", 0.5, 0, 0.5], ["F", "2i", 0.1786, 0.8254, 0.889], ["F", "2i", 0.2287, -0.003, 0.2388], ["F", "2i", 0.2548, 0.3175, 0.011], ["F", "2i", 0.2568, 0.671, 0.4911], ["F", "2i", 0.3149, 0.158, 0.6196]], "relaxed_in": "r²SCAN+U (U = 1.7 eV on Mn)", "starting_structure": "a calculated one from the Alexandria database"}, "ground_state": {"method": "r²SCAN+U", "program": "dft", "energy_above_hull_meV_per_atom": 1, "magnetic_order": "ferrimagnetic"}, "notes_on_the_results": {"notes": ["By Löwdin's projections, Mn1's d orbitals hold 4.77 electrons, and dxy + dx²−y² − (dxz + dyz)/2 − dz² is −0.05, with z along the axis of Vzz; Mn2's d orbitals hold 4.84 electrons, and dxy + dx²−y² − (dxz + dyz)/2 − dz² is +0.20, with z along the axis of Vzz. These counts move charge from anions to cations, so they compare only between sites with like neighbours, and to about 0.03 electron. A positive imbalance makes Vzz more positive, but uneven p orbitals, which aren't counted, often outweigh it.", "At Ag, F1, F2, F3, F4 and F5, a coarser mesh of k-points may change the gradient by up to a quarter, or by 0.04 × 10²¹ V/m² where it is small.", "The remaining notes are on the crystal's structure and ground state.", "The electrons with a U may settle in several states, and this is the lowest that a search found in this cell.", "The crystal comes out as a metal with its U, which suits insulators: a U favours moments, and an order of charges or orbitals that would open a gap can be missed."]}, "run_times": {"this_property": ["r²SCAN+U single point with electric field gradients, 2 runs (14 atoms, spin-polarised): 93 s (540 k-points) and 2.8 min (1,120 k-points) on 16 vCPUs (AMD EPYC).", "r²SCAN+U single point (14 atoms, 540 k-points, spin-polarised): 2.1 min on 16 vCPUs (AMD EPYC).", "Together these used 1.7 vCPU-hours."]}}